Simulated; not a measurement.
{"formula": "PtSe2", "space_group": "P-3m1", "property": "the phonon spectrum, its stability, and the vibrational entropy and zero-point energy", "method": {"name": "harmonic phonons, starting from the crystal as relaxed in r²SCAN+rVV10", "program": "dft", "settings": {"functional": "PBEsol"}, "run_in": "PBEsol", "as_run": ["The crystal was first relaxed again in that method, from 21.16 to 19.87 Å³ per atom (with c 8% shorter than in r²SCAN+rVV10). That method has no dispersion forces, so the low modes that move whole layers, chains or molecules are unsure."], "by_quantity": ["standard entropy: PBEsol, harmonic, at 298 K, on the crystal relaxed again in that; relaxed again to a c axis 8% shorter than its ground state's", "heat capacity: PBEsol, harmonic, at constant volume, at 298 K, on the crystal relaxed again in that; relaxed again to a c axis 8% shorter than its ground state's", "highest phonon at Γ without LO–TO splitting: PBEsol, harmonic, on the crystal relaxed again in that; relaxed again to a c axis 8% shorter than its ground state's"], "in_general": "Force constants come from frozen waves, after relaxing the crystal again if the functional is another, and the LO–TO splitting from Born charges. Anharmonicity is left out, so a structure that heat keeps stable can have imaginary modes. Soft modes depend strongly on the cell, and therefore on the functional. Nine in ten simple crystals' entropies lie within 6% of measured ones (76 tests; CRC Handbook; Robie and Hemingway, 1995). The DFT code gives the forces and Born charges. Our own scripts find the force constants and frequencies at the calculated wavevectors. phonopy interpolates between them, and the scripts sum over its modes."}, "notes": ["Dispersion: every mode's frequency in cm⁻¹ along three lines from Γ, in the reciprocal axes of the conventional cell, up to the wave that doubles the primitive cell. A point with * is interpolated. On a superlattice under 10 Å across, a low mode with * can be off by half or more, as one was in HfVGe."], "caution": "Some of these results are doubtful; see the notes after them.", "values": {"has_no_imaginary_phonon_by_PBEsol": "True (relaxed again to a c axis 8% shorter than its ground state's)", "lowest_optical_phonon_at_Γ_(negative_if_imaginary)_by_PBEsol_in_cm⁻¹": "163 (relaxed again to a c axis 8% shorter than its ground state's)", "highest_phonon_at_Γ_without_the_LO_shift_by_PBEsol_in_cm⁻¹": "217 (relaxed again to a c axis 8% shorter than its ground state's)", "lowest_phonon_among_the_waves_that_double_the_cell_(negative_if_imaginary)_by_PBEsol_in_cm⁻¹": "40 (relaxed again to a c axis 8% shorter than its ground state's)", "most_imaginary_phonon_(negative_or_0_if_there_is_none)_by_PBEsol_in_cm⁻¹": "0 (relaxed again to a c axis 8% shorter than its ground state's)", "top_of_the_phonon_spectrum_by_PBEsol_in_cm⁻¹": "229 (relaxed again to a c axis 8% shorter than its ground state's)", "mean_phonon_frequency_by_PBEsol_in_cm⁻¹": "161 (relaxed again to a c axis 8% shorter than its ground state's)", "ratio_of_the_lowest_phonon_gap's_upper_edge_to_its_lower_(1_if_there_is_no_gap)_by_PBEsol": "1.06 (relaxed again to a c axis 8% shorter than its ground state's)", "zero-point_energy_by_PBEsol_in_meV_per_atom": "29.9 (relaxed again to a c axis 8% shorter than its ground state's)", "vibrational_entropy_at_298_K_by_PBEsol_in_J/(K·mol_of_atoms)": "34.1 (relaxed again to a c axis 8% shorter than its ground state's)", "harmonic_heat_capacity_at_298_K_by_PBEsol_in_J/(K·mol_of_atoms)": "23.6 (relaxed again to a c axis 8% shorter than its ground state's)"}, "structure": {"cell": {"a": 3.729, "c": 5.271}, "sites": [["Pt", "1a", 0, 0, 0], ["Se", "2d", "1/3", "2/3", 0.2464]], "relaxed_in": "r²SCAN+rVV10", "starting_structure": "a measured one from the Crystallography Open Database"}, "notes_on_the_results": {"notes": ["Harmonic phonons with PBEsol, by frozen waves at 8 distinct wavevectors, interpolated by phonopy from a superlattice that is at least 9 Å across. The crystal was first relaxed again in that method, from 21.16 to 19.87 Å³ per atom (with c 8% shorter than in r²SCAN+rVV10). That method has no dispersion forces, so the low modes that move whole layers, chains or molecules are unsure. The electrons are smeared by 0.15 eV, which weakens any anomaly that comes from the Fermi surface.", "Structure in PBEsol: {\"group\": \"P-3m1\", \"cell\": {\"a\": 3.76, \"c\": 4.869}, \"sites\": [[\"Pt\", \"1a\", 0, 0, 0], [\"Se\", \"2d\", \"1/3\", \"2/3\", 0.2604]]} Neighbours: Pt has 6 Se at 2.51 Å [PtSe₆ octahedron, angles 83 to 97°]. Se has 3 Pt at 2.51 Å. The shortest Pt–Pt distance is 3.76 Å.", "Stability: no mode is imaginary at the wavevectors that were calculated, and the interpolation finds none between them, though it can miss a weak instability to a uniform strain.", "At Γ the optical modes are at 163 (×2), 201, 214 (×2) and 217 cm⁻¹. The whole spectrum's top is 229 cm⁻¹.", "On the zone's boundary, where a wave doubles the cell, the lowest mode at each point is 40 cm⁻¹ at A, 87 cm⁻¹ at L and 99 cm⁻¹ at M. The softest has 60% of its kinetic energy on Pt and 40% on Se, and moves the atoms mostly perpendicular to c. Pt moves furthest.", "Branches, with each element's share of their kinetic energy: 5 from 0 to 185 cm⁻¹ (62% Se, 38% Pt); 4 from 196 to 229 cm⁻¹ (72% Se, 28% Pt). The gap between them is 11 cm⁻¹ wide, and the frequency of its upper edge is 1.06 times that of its lower edge.", "The mean frequency is 161 cm⁻¹. By element it is 139 for Pt and 172 for Se. At 298 K the root-mean-square displacement along one axis, averaged over all directions, is 0.073 Å for Pt and 0.082 Å for Se. The displacements are rough, since they rest on long waves that slide layers, chains or molecules past one another.", "The zero-point energy is 29.9 meV per atom, and the vibrational free energy, with it, is −24 meV per atom at 298 K, −160 at 600 K and −400 at 1000 K. At 298 K the entropy is 34.1 and the heat capacity at constant volume 23.6 J/(K·mol of atoms), which is 95% of 3R. These leave out anharmonicity, thermal expansion and the electrons' part.", "Along (ζ, 0, 0), ζ = 0: 0 (×3), 163 (×2), 201, 214 (×2), 217; ζ = 1/8*: 25, 30, 55, 168, 173, 202, 214, 215, 216; ζ = 1/4: 53, 65, 102, 173, 184, 203, 207, 217, 218; ζ = 3/8*: 81, 92, 134, 168, 168, 202, 209, 212, 222; ζ = 1/2: 99, 103, 145, 150, 162, 201, 203, 215, 225.", "Along (ζ, ζ, 0), ζ = 0: as above; ζ = 1/6*: 50, 82, 114, 174, 183, 202, 204, 215, 218; ζ = 1/4: 80, 112, 135, 163, 169, 198, 200, 210, 212; ζ = 1/3*: 93, 128 (×2), 157 (×2), 200 (×2), 201, 208; ζ = 1/2: 99, 103, 145, 150, 162, 201, 203, 215, 225.", "Along (0, 0, ζ), ζ = 0: as above; ζ = 1/8*: 16 (×2), 18, 164 (×2), 200, 216 (×2), 218; ζ = 1/4*: 29 (×2), 34, 166 (×2), 199, 220, 222 (×2); ζ = 3/8*: 37 (×2), 44, 169 (×2), 198, 222, 227 (×2); ζ = 1/2: 40 (×2), 48, 170 (×2), 198, 223, 229 (×2).", "In PBEsol the crystal relaxed again to a c axis 8% shorter than its ground state's. So a difference from a value for the ground state's structure may be partly the structure's."], "on_the_method": {"caveats": ["Harmonic phonons with PBEsol, by frozen waves at 8 distinct wavevectors, interpolated by phonopy from a superlattice that is at least 9 Å across. The crystal was first relaxed again in that method, from 21.16 to 19.87 Å³ per atom (with c 8% shorter than in r²SCAN+rVV10). That method has no dispersion forces, so the low modes that move whole layers, chains or molecules are unsure.", "In PBEsol the crystal relaxed again to a c axis 8% shorter than its ground state's. So a difference from a value for the ground state's structure may be partly the structure's."]}}, "run_times": {"this_calculation": ["PBEsol single point, 6 runs (3 atoms): from 1 s (144 k-points) to 32 s (3,072 k-points) on 4 vCPUs (AMD EPYC), summing to 2.0 min.", "PBEsol single point, 22 runs: from 14 s (6 atoms, 1,536 k-points) to 97 s (12 atoms, 768 k-points) on 16 vCPUs, summing to 13 min.", "PBEsol relaxation, 3 runs (3 atoms): from 9 s (800 k-points, 6 steps) to 30 s (3,888 k-points, 5 steps) on 4 vCPUs (AMD EPYC), summing to 53 s.", "phonopy, phonon spectrum and thermal properties from given force constants (3 atoms): 1 s on 4 vCPUs (AMD EPYC).", "phonopy, phonon dispersion from given force constants (3 atoms): 1 s on 4 vCPUs (AMD EPYC).", "Together these used 3.8 vCPU-hours."]}}